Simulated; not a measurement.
{"formula": "Mg2SeS", "space_group": "R-3m", "property": "relaxed structure and formation energy", "method": {"name": "r²SCAN", "program": "dft", "known_error": "On compounds other than oxides and halides in our tests, it missed measured formation enthalpies by 0.06 eV per atom and volumes by 1.6% on average. Its competing phases and elements may have used any of our builds. Put on one zero, their energies agreed within 0.13 meV per atom in nine of ten, but about one magnetic run in fifty ended in another state."}, "notes": ["A learned potential took the relaxation's first steps, and DFT finished it. No distortion of lower symmetry was looked for, except any that an order of spins or orbitals brings, so the crystal may be unstable against one.", "The hull is built from a list of measured and predicted phases of these elements, in the same method. Most of those were relaxed by a learned potential and then loosely by DFT, which in a few left the potential's cell as it was.", "The formation energy is relative to hcp Mg, trigonal Se and orthorhombic S₈.", "The gap in r²SCAN is typically 20 to 30% too narrow, by our tests."], "values": {"formation_energy_eV_per_atom": -1.556, "energy_above_hull_meV_per_atom": 19, "cohesive_energy_eV_per_atom": 3.78, "band_gap_eV": 2.66, "gap_is_direct": false, "least_direct_gap_eV": 3.43, "density_g_per_cm3": 3.48, "volume_Å3_per_atom": 19.03, "magnetic_order": "none", "dimensions_of_bonding": 3, "is_polar": false, "nearest_neighbours_Å": {"Mg–S": 2.64, "Mg–Se": 2.7}, "neighbours": {"Mg": "3 S at 2.64 Å and 3 Se at 2.70 Å [MgS₃Se₃ octahedron]", "Se": "6 Mg at 2.70 Å", "S": "6 Mg at 2.64 Å"}, "shortest_distances_of_other_pairs_Å": {"Mg–Mg": 3.68}, "lowest_mixture_of_other_formulas": [{"formula": "MgS", "space_group": "Fm-3m", "share_of_atoms": 0.5, "formation_energy_eV_per_atom": -1.677, "structure_is_from": "the Materials Project"}, {"formula": "MgSe", "space_group": "P6_3mc", "share_of_atoms": 0.5, "formation_energy_eV_per_atom": -1.473, "structure_is_from": "the Materials Project"}], "energy_above_that_mixture_meV_per_atom": 19}, "structure": {"cell": {"a": 3.775, "c": 18.497}, "sites": [["Mg", "6c", 0, 0, 0.2469], ["Se", "3a", 0, 0, 0], ["S", "3b", 0, 0, 0.5]], "relaxed_in": "r²SCAN", "before_relaxation": {"source": "a calculated one from the Alexandria database", "space_group": "R-3m", "cell": {"a": 3.796, "c": 18.602}, "sites": [["Mg", "6c", 0, 0, 0.2467], ["Se", "3a", 0, 0, 0], ["S", "3b", 0, 0, 0.5]]}}, "notes_on_the_results": {"notes": ["Through its 3 Se and 3 S, Mg shares edges with 12 Mg, and corners with 6 Mg (Mg–S/Se–Mg 180°).", "The MgSe in the mixture lies 11 meV per atom below a measured form, which is in space group Fm-3m (COD 9008673).", "Another structure of this formula, one from the Materials Project in space group P-4m2, lies 7 meV per atom above the crystal.", "No moments survive from a start with parallel spins.", "The band gap is indirect, from Γ to the zone-boundary point k = (0, 0.5, 1). The least direct gap lies at the zone-boundary point k = (0, 0.5, 1). Here k is in the reciprocal axes of the conventional cell."]}, "run_times": {"relaxation_and_ground_state": ["The learned potential PET-MAD, first guess at the structure, which DFT may not use (4 atoms): 9 s on 4 vCPUs (Intel Xeon).", "r²SCAN single point, 2 runs (4 atoms): 4 s (108 k-points, spin-polarised) and 4 s (500 k-points) on 4 vCPUs (AMD EPYC).", "r²SCAN relaxation (4 atoms, 108 k-points, 4 steps): 4 s on 4 vCPUs (AMD EPYC).", "r²SCAN single point with band energies, 2 runs (4 atoms, 108 k-points): 4 s (bands at 8 k-points) and 6 s (bands at 98 k-points) on 4 vCPUs (AMD EPYC).", "Together these used 2.1 vCPU-minutes."]}}